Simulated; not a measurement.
{"formula": "Nb2Ge", "space_group": "I4/mcm", "property": "orbital make-up of the electronic states", "method": {"name": "r²SCAN, with Löwdin's projections of the states", "program": "our DFT code", "known_error": "In our tests on 61 crystals, our DFT code and VASP agreed within 0.05 eV on a centre and 1 point on a share nine times in ten, but another choice of orbitals often changes a share by 10 to 60% of itself, and typically moves a centre by 0.1 eV, or by 0.3 for an early metal's d and 0.7 for a metal's p."}, "notes": ["Our DFT code projects the states on free atoms' orbitals, made orthogonal by Löwdin's method, and our own script averages over energy, so counts and shares are approximate.", "A shell's centre is the mean energy of the middle 80% of its filled states, over all its element's atoms, and its marks are the means around their 10% and 90% points. Its count includes its share of the bonds, so a formally empty shell has one too.", "Energies are from the Fermi level, and states are counted down to −17 eV. A shell may have gaps between its marks, so its centre is a mean and needn't be a level. Weight in a distant band can pull a mark far out, and the centre too.", "Densities of states are of both spins, and are converged to about 5%, except beside narrow peaks and in dips. Those at the Fermi level are averaged over about 0.1 eV, so beside a steep edge they take in its tail.", "The rest of the states lies in shells that aren't named, such as most elements' outer s, or in no orbital, as between the atoms. Most metals' empty p shells aren't projected on, so their neighbours' counts and shares take in part of that weight."], "caution": "The crystal's structure or ground state is in some doubt; see the notes after the results.", "values": {"filled_shells": {"Nb 4d": {"electrons_per_atom": 4.3, "centre_eV": -2.3, "lower_mark_eV": -5.3, "upper_mark_eV": -0.6}, "Ge 4s": {"electrons_per_atom": 1.2, "centre_eV": -9.89, "lower_mark_eV": -11.7, "upper_mark_eV": -5.4}, "Ge 4p": {"electrons_per_atom": 2.8, "centre_eV": -4.01, "lower_mark_eV": -7.1, "upper_mark_eV": -2.1}}, "states_at_the_fermi_level_per_eV_per_atom": 0.62, "mean_states_per_eV_per_atom_in_ranges_from_the_fermi_level": {"−1.5 to 0 eV": 0.57, "−0.3 to 0 eV": 0.6, "0 to 0.3 eV": 0.79, "0 to 1.5 eV": 0.71}, "shares_at_the_fermi_level_percent": {"Nb 4d": 88, "Ge 4p": 4, "Ge 4s": 1, "the rest": 8}, "states_at_the_fermi_level_per_eV_per_atom_of_its_element": {"Nb 4d": 0.81, "Ge 4s": 0.01, "Ge 4p": 0.065}}, "structure": {"cell": {"a": 6.195, "c": 5.325}, "sites": [["Nb", "8h", 0.1595, 0.6595, 0], ["Ge", "4a", 0, 0, 0.25]], "relaxed_in": "r²SCAN", "starting_structure": "a calculated one from the Alexandria database"}, "ground_state": {"method": "r²SCAN", "program": "our DFT code", "energy_above_hull_meV_per_atom": 85, "magnetic_order": "none"}, "notes_on_the_results": {"notes": ["Within 1.5 eV of the Fermi level the density of states, per eV and atom and averaged over about 0.1 eV, is highest (0.91) at +0.25 eV. Within 1.5 eV of the Fermi level it is lowest (0.38) at −0.90 eV.", "The remaining notes are on the crystal's structure and ground state.", "The crystal lies 85 meV per atom above another structure of this formula, one from Alexandria in space group Pnma."]}, "run_times": {"this_property": ["Our DFT code, r²SCAN single point with density of states (6 atoms, 9×9×9 k-mesh, 16×16×16 k-mesh for the density of states): 9 s on 16 vCPUs (AMD EPYC)."]}}